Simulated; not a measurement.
{"formula": "Ba3In(BO3)3", "space_group": "R-3", "property": "band gap", "method": {"name": "HSE06, without phonons or spin–orbit coupling, but for the values that name the coupling", "program": "dft"}, "notes": ["HSE06's band edges were sought on its k-mesh, at points where the ground state's bands lie at or near their edges, and where its own levels pointed to a narrower gap. So a place that symmetry doesn't fix is usually taken from those bands, and is only rough.", "Coordinates of k are in the reciprocal axes of the conventional cell."], "values": {"band_gap_eV": 5.46, "gap_type": "indirect", "valence_top_at": "near k = (0.3, 0.7, 0.2)", "conduction_bottom_at": "Γ", "least_direct_gap_eV": 5.62, "least_direct_gap_at": "Γ", "band_gap_with_spin_orbit_eV": 5.46}, "structure": {"cell": {"a": 12.781, "c": 9.401}, "sites": [["Ba", "18f", 0.0388, 0.4701, 0.3055], ["In", "3a", 0, 0, 0], ["In", "3b", 0, 0, 0.5], ["B", "18f", 0.0553, 0.1864, 0.235], ["O", "18f", 0.0114, 0.2579, 0.1866], ["O", "18f", 0.032, 0.8834, 0.1451], ["O", "18f", 0.0496, 0.1621, 0.3799]], "relaxed_in": "r²SCAN", "starting_structure": "a calculated one from the Materials Project"}, "ground_state": {"method": "r²SCAN", "program": "dft", "energy_above_hull_meV_per_atom": 0, "band_gap_eV": 4.36, "magnetic_order": "none"}, "notes_on_the_results": {"notes": ["Spin–orbit coupling doesn't change the gap in r²SCAN on this structure, and so is taken not to change HSE06's."], "on_the_method": {"known_error": "In our tests on crystals other than halides to which it gave 4 to 6 eV, HSE06 missed 14 measured band gaps by 0.4 eV on average, nearly always too narrow, and 28 edges of absorption by as much, either way."}}, "run_times": {"this_property": ["HSE06 single point with band energies (32 atoms, 3×3×3 k-mesh, bands at 1 k-point): 42 s on 16 vCPUs (AMD EPYC).", "r²SCAN+SOC single point with band energies (32 atoms, 3×3×3 k-mesh, with a search for the band edges over many further k-points): 20 s on 16 vCPUs (AMD EPYC).", "Together these used 17 vCPU-minutes.", "Of these, the runs added for a study of the band edges with spin–orbit coupling (methods run: r²SCAN+SOC) used 5.3 vCPU-minutes.", "A calculation may also rest on runs that weren't added for it."]}}